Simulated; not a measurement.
{"formula": "RuTe2", "space_group": "Pa-3", "property": "point defect", "of": {"defect": "F on Te's site"}, "method": {"name": "r²SCAN supercell at one k-point, searched from several starting structures in PBEsol, corrected for its size, and set against HSE06's band edges", "program": "VASP 6.6.1, with our DFT code for the band edges and the permittivity, and pydefect 0.10.1 for the correction"}, "notes": ["Charges from +1 to −1 were calculated, in a supercell of 48 atoms whose images lie 11.2 Å apart. There, at one mean-value k-point, away from Γ, VASP relaxed 13 defect structures with PBEsol, and then, with r²SCAN, the best at each charge that the defect held. A relaxation stops, often at its first step in the second functional, once it is predicted to gain under 4 meV more in the first or 8 meV in the second, and that gain is counted. One that runs out of steps may have up to 50 meV left. The size correction (after Kumagai and Oba) uses a static permittivity of 23, from our DFT code's perturbation theory with r²SCAN. That functional gives this crystal a direct gap of only 0.51 eV, so the permittivity is a rough one, from a coarse k-mesh that avoids the points of high symmetry.", "F₂ is taken as no richer than at 1000 K and 1 bar, and all else is at 0 K.", "Only the nearest neighbours are listed, so longer bonds may be left out.", "The remaining notes are on the crystal's structure and ground state.", "A real form can lie above another if it is made at high pressure or temperature. DFT can also misrank two forms, as r²SCAN puts rutile above anatase, and hcp Co above bcc."], "caution": "The crystal's structure or ground state is in some doubt; see the notes after the results.", "values": {"host_band_gap_eV": 0.74, "stable_charges": [1, 0], "transition_levels": [{"charges": "+1/0", "above_valence_band_eV": 0.73, "below_conduction_band_eV": 0.01, "kind": "shallow donor"}], "formation_energy_with_fermi_level_at_valence_band_top_eV": {"+1": 1.3, "0": 2.04, "-1": 3.44}, "formation_energy_with_fermi_level_in_mid_gap_eV": 1.67, "growth_for_these_energies": {"favours_the_defect": "most", "chemical_potentials_from_elements_at_0_K_eV": {"F": -2.64, "Te": -0.58}, "in_equilibrium_with": ["elemental Ru", "solid TeF₄ from the Materials Project"]}}, "structure": {"cell": {"a": 6.442}, "sites": [["Ru", "4a", 0, 0, 0], ["Te", "8c", 0.3734, 0.3734, 0.3734]], "relaxed_in": "r²SCAN", "starting_structure": "a measured one from the Crystallography Open Database"}, "ground_state": {"method": "r²SCAN", "program": "our DFT code", "energy_above_hull_meV_per_atom": 11, "magnetic_order": "none"}, "notes_on_the_results": {"notes": ["Aligned by the mean electrostatic potential, HSE06's valence-band top lies 0.37 eV below r²SCAN's, and its conduction-band bottom 0.07 eV above r²SCAN's, whose gap is 0.30 eV with the supercell's settings. These values leave out spin–orbit coupling, which narrows the ground state's gap by 0.02 eV. Unless it is said below, a deep level stays put while those edges move, so its depth changes by that edge's shift.", "The level (+1/0) is shallow: no deeper state of its electron was found by a search that began in PBEsol, and a hydrogen-like model with a calculated band mass of 0.28 free-electron masses binds it by under 0.01 eV. No negative state was found to be stable in the gap (though the crossing (+1/−1) lies only 0.33 eV inside the conduction band).", "At a charge of +1, it has 2 Ru at 2.49 to 2.65 Å and 1 Te at 2.62 Å, where Te had 3 Ru at 2.67 Å and 1 Te at 2.82 Å (of which 1 Ru is now 3.17 Å away), and lies 0.4 Å off the site.", "At a charge of −1 it or the atoms near it can rearrange, but the best such structure that was found misses being stable by 0.66 eV where it comes nearest: it has 2 Ru at 2.19 to 2.79 Å, where Te had 3 Ru at 2.67 Å and 1 Te at 2.82 Å (of which 1 Ru is now 3.19 Å away and 1 Te is now 3.08 Å away), and lies 0.6 Å off the site.", "This method can miss carriers that trap themselves on low-spin Co in its oxides, so it may miss one on Ru here, and a shallow level may in truth be deep. At a charge of −1 the extra electrons spread widely from each of the search's usual starting structures that settled in PBEsol, whose conduction band lies too low. So four distorted starting structures were relaxed again at a k-point where that band lies 0.76 eV higher. The lowest structure that kept those electrons localised wasn't the best at that charge back at the usual k-point. A DX centre isn't ruled out.", "The remaining notes are on the crystal's structure and ground state.", "The crystal lies 11 meV per atom above another structure of this formula, a measured one (COD 1528256) in space group Pnnm.", "In r²SCAN, a gap as narrow as this crystal's is often half the real one, or less."], "on_the_method": {"known_error": "Twenty donors' levels were 0.15 eV from measured ones on average, but the seven deeper than 0.1 eV were 0.4 off and the worst 1.4; formation energies were 0.5 eV off for Schottky and Frenkel pairs, nearly all in halides, and a like calculation of neutral oxygen vacancies was 0.8 eV off."}}, "run_times": {"this_property": ["Our DFT code, r²SCAN single point (12 atoms, 32 k-points): 6 s on 4 vCPUs (AMD EPYC).", "Our DFT code, HSE06 single point with band energies (12 atoms, 54 k-points, bands at 2 k-points): 60 s on 16 vCPUs (AMD EPYC).", "Our DFT code, HSE06 single point (12 atoms, 54 k-points): 33 s on 16 vCPUs (AMD EPYC).", "Our DFT code, r²SCAN single point with band energies (12 atoms, 5×5×5 k-mesh, bands at 4 k-points): 8 s on 4 vCPUs (AMD EPYC).", "Our DFT code, r²SCAN DFPT permittivity and Born charges with their ground state (12 atoms, 32 k-points): 7.3 min on 4 vCPUs (AMD EPYC).", "Our DFT code, r²SCAN DFPT Γ-point phonons with their ground state (12 atoms, 32 k-points): 5.4 min on 16 vCPUs (AMD EPYC).", "pydefect, finite-size charge corrections, 13 runs: 2 to 4 s each on 4 vCPUs, summing to 28 s.", "Its runs, timed or not, include those on the perfect crystal, and any on an element, but not those behind its hull of competing phases."]}}